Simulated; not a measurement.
{"formula": "Bi2SiO5", "space_group": "C2/c", "property": "effective masses", "method": {"name": "r²SCAN without spin–orbit coupling or phonons, as the bare bands' conductivity masses, averaged over each edge's carriers at 300 K", "program": "The DFT code and BoltzTraP2 26.3.1"}, "notes": ["A carrier's mass is the harmonic mean over directions.", "The distance to the next band is the least at one k-point, among the states within 0.1 eV of the edge.", "Spin–orbit coupling on its heavy atoms can change the masses markedly.", "Coordinates of k are in the reciprocal axes of the conventional cell.", "The remaining notes are on the crystal's structure and ground state.", "With spin–orbit coupling a gap in r²SCAN is usually too narrow, so it needn't be nearer the real one than the gap without."], "caution": "Some of these results are doubtful; see the notes after them.", "structure": {"cell": {"a": 14.447, "b": 6.884, "c": 11.095, "beta": 121.52}, "sites": [["Bi", "8f", 0.0471, 0.2461, 0.4877], ["Bi", "8f", 0.1474, 0.109, 0.8406], ["Si", "8f", 0.1802, 0.4176, 0.3211], ["O", "8f", 0.0208, 0.0788, 0.9004], ["O", "8f", 0.0987, 0.5223, 0.1707], ["O", "8f", 0.1269, 0.2117, 0.3286], ["O", "8f", 0.1932, 0.4461, 0.9505], ["O", "8f", 0.1998, 0.1151, 0.6569]], "relaxed_in": "r²SCAN", "starting_structure": "a calculated one from the Alexandria database"}, "values": {"electron_mass_mₑ": 0.97, "electron_masses_by_direction_mₑ": {"at 3° from [10−1]": 0.76, "along b": 0.92, "at 15° from [101]": 1.4}, "electron_density_of_states_mass_mₑ": 1.6, "effective_density_of_conduction_states_at_300_K_per_cm3": 5.2e+19, "conduction_bottom_at": "zone-boundary point k = (0.5, 0.5, −0.5)", "distance_to_the_next_conduction_band_eV": 0.28, "hole_mass_mₑ": 5.5, "hole_masses_by_direction_mₑ": {"at 2° from the normal to the ab plane": 4.0, "along b": 5.3, "at 2° from a": 9.8}, "hole_density_of_states_mass_mₑ": 9.3, "effective_density_of_valence_states_at_300_K_per_cm3": 7.1e+20, "valence_top_at": "near k = (0, 0.27, 0)", "distance_to_the_next_valence_band_eV": 0.0}, "ground_state": {"method": "r²SCAN", "program": "dft", "energy_above_hull_meV_per_atom": 49, "magnetic_order": "none"}, "notes_on_the_results": {"notes": ["The remaining notes are on the crystal's structure and ground state.", "The crystal's relaxation moved far from the starting structure.", "Another structure of this formula, one from the Materials Project in space group Cmc2_1, lies 38 meV per atom below the crystal.", "Without spin–orbit coupling, a wide gap in r²SCAN of an oxide of Bi is typically within about 10% of the measured edge of absorption."], "on_the_method": {"known_error": "We have no test on bands as narrow as its holes', whose masses depend strongly on the functional, and whose real carriers often hop as small polarons."}}, "run_times": {"this_property": ["r²SCAN single point with band energies, 6 runs (32 atoms, 24 k-points): from 15 s (bands at 37 k-points) to 58 s (bands at 320 k-points) on 16 vCPUs (AMD EPYC), summing to 3.6 min.", "r²SCAN single point with band energies (32 atoms, 24 k-points, bands at 1 k-point): 17 s on 4 vCPUs (AMD EPYC).", "BoltzTraP2, band interpolation and Boltzmann transport (32 atoms, 8 bands, 564 irreducible k-points): 16 s on 4 vCPUs (Intel Xeon).", "Together these used 60 vCPU-minutes."]}}